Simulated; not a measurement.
{"formula": "CoMnB2O5", "space_group": "P-1", "property": "magnetic ordering temperature, exchange couplings and magnons", "method": {"name": "r²SCAN+U (U = 2.3 eV on Co and 1.7 eV on Mn) fit to collinear orders' energies, with a classical Monte Carlo", "program": "The DFT code and UppASD 6.0.2", "known_error": "On oxides and fluorides with a U it was mostly too low, and came within a quarter of the measured ordering temperature for 7 of 9 in our first test but only 1 of 11 in a second, where it gave 0.1 to 2 times the measured one, and it was far too high for a ferromagnetic iodide."}, "notes": ["These values belong to the calculated collinear order, which may well not be the real one, and another order would have others.", "The couplings are from the energies of collinear orders, with the relaxed crystal held. 26 runs were made, in cells of up to 36 atoms. The k-meshes have 24 to 48 points.", "The model leaves out anisotropy, which can hold a collinear order against a small gain.", "The Curie–Weiss temperature is much rougher than an ordering temperature, and can have the wrong sign where couplings compete.", "A coupling's neighbours are the number of such pairs that an atom of its first site has, on average.", "With a U the couplings and magnons may still be too strong. Classical spins order too low, which can hide that in the temperature.", "The remaining notes are on the crystal's structure and ground state.", "In our tests on oxides, the gap in r²SCAN with a U missed measured ones by 0.5 eV on average, and was about as often too wide as too narrow.", "r²SCAN+U can choose the wrong magnetic order, or give one to a crystal that really has none."], "caution": "Some of these results are doubtful; see the notes after them.", "structure": {"cell": {"a": 3.225, "b": 6.204, "c": 9.374, "alpha": 104.28, "beta": 89.98, "gamma": 91.96}, "sites": [["Co", "2i", 0.2325, 0.3709, 0.0975], ["Mn", "2i", 0.2525, 0.782, 0.6371], ["B", "2i", 0.3192, 0.3195, 0.6534], ["B", "2i", 0.325, 0.8811, 0.1667], ["O", "2i", 0.2065, 0.0909, 0.1772], ["O", "2i", 0.2427, 0.2818, 0.5079], ["O", "2i", 0.2592, 0.6975, 0.0533], ["O", "2i", 0.2743, 0.5213, 0.7504], ["O", "2i", 0.4634, 0.1403, 0.7045]], "relaxed_in": "r²SCAN+U (U = 2.3 eV on Co and 1.7 eV on Mn)", "starting_structure": "a calculated one from the Alexandria database"}, "values": {"neel_temperature_K": null, "mean_field_temperature_K": null, "curie_weiss_temperature_K": -42, "model_keeps_the_order": false, "magnon_bandwidth_meV": null, "mean_spins_with_what_they_induce_μB": {"Co": 3.0, "Mn": 5.0}, "chief_couplings": [{"pair": "Co–Co", "distance_Å": 3.13, "neighbours": 1, "spins": "opposed", "J_meV": 1.34}, {"pair": "Co–Co", "distance_Å": 3.18, "neighbours": 1, "spins": "parallel", "J_meV": 1.51}, {"pair": "Co–Co", "distance_Å": 3.23, "neighbours": 2, "spins": "opposed", "J_meV": 1.74}, {"pair": "Co–Co", "distance_Å": 4.71, "neighbours": 1, "spins": "parallel", "J_meV": 0.65}, {"pair": "Co–Co", "distance_Å": 4.89, "neighbours": 1, "spins": "opposed", "J_meV": -0.94}, {"pair": "Mn–Mn", "distance_Å": 3.23, "neighbours": 2, "spins": "opposed", "J_meV": -5.53}, {"pair": "Mn–Mn", "distance_Å": 4.16, "neighbours": 1, "spins": "parallel", "J_meV": -0.84}, {"pair": "Mn–Mn", "distance_Å": 4.43, "neighbours": 1, "spins": "opposed", "J_meV": -0.54}, {"pair": "Co–Mn", "distance_Å": 3.26, "neighbours": 1, "spins": "parallel", "J_meV": 0.55}, {"pair": "Co–Mn", "distance_Å": 4.92, "neighbours": 1, "spins": "parallel", "J_meV": -0.37}, {"pair": "Co–Mn", "distance_Å": 5.07, "neighbours": 1, "spins": "opposed", "J_meV": -2.6}, {"pair": "Co–Mn", "distance_Å": 5.43, "neighbours": 1, "spins": "parallel", "J_meV": -0.26}, {"pair": "Co–Mn", "distance_Å": 5.51, "neighbours": 1, "spins": "opposed", "J_meV": -0.95}]}, "ground_state": {"method": "r²SCAN+U", "program": "dft", "energy_above_hull_meV_per_atom": 15, "magnetic_order": "antiferromagnetic"}, "notes_on_the_results": {"notes": ["They are fitted to E = −Σ J e·e over pairs of unit vectors, so a positive J favours parallel spins. There are 16 couplings, out to 5.5 Å, which take in those of longer bonds. Of the couplings, 3 are too small to tell from none, and taken as none. The fit has no separate term for one bond within that reach, at 5.50 Å, so its coupling is either missing or taken in by others. The model lacks a coupling between spins two steps apart along a row of neighbours, at 6.5 Å, which no order in a merely doubled cell can show. The fit misses the energies by 0.21 meV per spin, where those energies span 7.9 meV per spin. So large a misfit could hide weak couplings that matter, so the results are rough.", "All of one atom's couplings add up to: Co +1.76, Mn +14.2 meV. In such a sum each counts as positive where it favours this order. In the model, parallel spins lie 7.4 meV per spin above this order, with the structure held.", "Cooled in UppASD, the model ends in a spiral or canted state, 1.2 meV per spin below this order. That gain is 23.8% of the cooled state's energy. In that state the Co–Co pairs at 3.13 Å that are opposed in this order have a mean cosine of +1.00, and the Co–Co pairs at 3.23 Å that are opposed in this order have a mean cosine of +0.80.", "In a classical Monte Carlo (UppASD) the cooled state orders at 19 K, against 51 K in mean field. Since that state isn't the collinear order that was calculated, neither of its temperatures is given as a value.", "With the same couplings, quantum spins that all had one S would have mean-field and Curie–Weiss temperatures (S + 1)/S times as large as these classical ones. But the model's moments differ in size, and if the real spins do too, no such factor holds."]}, "run_times": {"this_property": ["r²SCAN+U single point, 26 runs (spin-polarised): from 12 s (18 atoms, 48 k-points) to 35 s (36 atoms, 32 k-points) on 16 vCPUs (AMD EPYC), summing to 8.8 min.", "UppASD, classical Heisenberg Monte Carlo temperature scan with the model's ground state (8 spins and 40 couplings per cell, supercells of some thousands of spins): 35 s on 16 vCPUs (AMD EPYC).", "Together these used 2.5 vCPU-hours."]}}